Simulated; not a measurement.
{"formula": "V2RhPd", "space_group": "P4/mmm", "property": "orbital make-up of the electronic states", "method": {"name": "r²SCAN, with Löwdin's projections of the states", "program": "our DFT code", "known_error": "In our tests on 61 crystals, our DFT code and VASP agreed within 0.05 eV on a centre and 1 point on a share nine times in ten, but another choice of orbitals often changes a share by 10 to 60% of itself, and typically moves a centre by 0.1 eV, or by 0.3 for an early metal's d and 0.7 for a metal's p."}, "notes": ["Our DFT code projects the states on free atoms' orbitals, made orthogonal by Löwdin's method, and our own script averages over energy, so counts and shares are approximate.", "A shell's centre is the mean energy of the middle 80% of its filled states, over all its element's atoms, and its marks are the means around their 10% and 90% points. Its count includes its share of the bonds, so a formally empty shell has one too.", "Energies are from the Fermi level, and states are counted down to −12 eV, or −17 for V 3d. A shell may have gaps between its marks, so its centre is a mean and needn't be a level. Weight in a distant band can pull a mark far out, and the centre too.", "Densities of states are of both spins, and are converged to about 5%, except beside narrow peaks and in dips. Those at the Fermi level are averaged over about 0.1 eV, so beside a steep edge they take in its tail.", "The rest of the states lies in shells that aren't named, such as most elements' outer s, or in no orbital, as between the atoms. Most metals' empty p shells aren't projected on, so their neighbours' counts and shares take in part of that weight.", "The remaining notes are on the crystal's structure and ground state.", "r²SCAN can give a metal moments that are too large, or that the real one lacks, and can choose the wrong order."], "values": {"filled_shells": {"V 3d": {"electrons_per_atom": 3.8, "centre_eV": -1.73, "lower_mark_eV": -4.6, "upper_mark_eV": -0.3}, "Rh 4d": {"electrons_per_atom": 8.3, "centre_eV": -3.04, "lower_mark_eV": -5.0, "upper_mark_eV": -1.2}, "Pd 4d": {"electrons_per_atom": 9.1, "centre_eV": -4.08, "lower_mark_eV": -5.3, "upper_mark_eV": -1.9}}, "states_at_the_fermi_level_per_eV_per_atom": 0.81, "mean_states_per_eV_per_atom_in_ranges_from_the_fermi_level": {"−1.5 to 0 eV": 1.13, "−0.3 to 0 eV": 1.02, "0 to 0.3 eV": 0.73, "0 to 1.5 eV": 0.99}, "shares_at_the_fermi_level_percent": {"V 3d": 68, "Rh 4d": 13, "Pd 4d": 6, "the rest": 13}, "states_at_the_fermi_level_per_eV_per_atom_of_its_element": {"V 3d": 1.1, "Rh 4d": 0.42, "Pd 4d": 0.21}}, "structure": {"cell": {"a": 3.827, "c": 3.761}, "sites": [["V", "2e", 0, 0.5, 0.5], ["Rh", "1a", 0, 0, 0], ["Pd", "1c", 0.5, 0.5, 0]], "relaxed_in": "r²SCAN", "starting_structure": "a calculated one from the Alexandria database"}, "ground_state": {"method": "r²SCAN", "program": "our DFT code", "energy_above_hull_meV_per_atom": 70, "magnetic_order": "antiferromagnetic"}, "notes_on_the_results": {"notes": ["Within 1.5 eV of the Fermi level the density of states, per eV and atom and averaged over about 0.1 eV, is highest (1.65) at +1.45 eV. Within 1.5 eV of the Fermi level it is lowest (0.72) at +0.15 eV."]}, "run_times": {"this_property": ["Our DFT code, r²SCAN single point with density of states (4 atoms, 810 k-points, 5,202-point k-mesh for the density of states, spin-polarised): 24 s on 16 vCPUs (AMD EPYC)."]}}